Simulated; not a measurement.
{"title": "H₂(g) + CH₃* → H* + CH₄(g), at a surface Ga atom on GaAs(001)-c(4×4)α", "sort": "exchange with a surface group", "process": "epitaxy on GaAs from the vapour, or its doping, pretreatment or contamination", "equation": "H₂(g) + CH₃* → H* + CH₄(g)", "surface": "GaAs(001)-c(4×4)α: blocks of three Ga–As dimers on a whole layer of As. It is clean but for the reacting site. The site is the two atoms of one dimer (Ga and As), of which the first bears CH₃ and the second H. The step takes place at the first of those two atoms. That dimer is the middle one of its block. In the equation, * marks a group on the surface.", "molecules": ["hydrogen"], "series": [{"series": "exchange with a surface group, as the reaction changes (crystal: GaAs; face: (001)-c(4×4)α; cover of the other sites: none; other atom's group: H; at a surface Ga atom)", "what_changes": "the reaction", "here": "H₂(g) + CH₃* → H* + CH₄(g)"}, {"series": "exchange with a surface group, as the face changes (reaction: H₂(g) + CH₃* → H* + CH₄(g); crystal: GaAs; cover of the other sites: none; other atom's group: H; at a surface Ga atom)", "what_changes": "the face", "here": "(001)-c(4×4)α"}], "method": {"slab": "The slab has 8 atomic layers, and was built at the bulk's r²SCAN+rVV10 lattice constants. Its lowest two layers are held, as is the underside's ending of H on three dangling bonds in four. The top's reconstruction and cover were chosen, and weren't tested against others. For this record DFT relaxed all but the 28 held atoms of the slab's 79 (Ga₂₇As₃₅CH₁₆), in a periodic cell of 11.30 by 11.30 Å at 90° (1.28 nm²) that is 27.5 Å high.", "dft": "Plane-wave PAW DFT in our DFT code, with a cutoff of 510 eV (around which the plane waves fade out), a 2×2 mesh of k-points shifted from Γ by 0.5 and 0.5 of a step, Gaussian smearing of 0.02 eV and a dipole correction. Each gas is one molecule in a box, at the same cutoff. Structures were converged on r²SCAN+rVV10's own forces, to 0.03 eV/Å unless a doubt says otherwise, by our optimiser, in which a learned potential only chooses the next point. Each energy is then a single point with a search for lower electronic states, magnetic ones included. The values in HSE06-D3(BJ), rev-vdW-DF2 and RPBE are such single points on r²SCAN+rVV10's structures, and not those methods' own minima or saddles. RPBE has no dispersion term, so can put a state that dispersion binds, as it does a large adsorbed molecule, far too high.", "search": "Paths were searched with the potential PET-MAD (PET-MAD-S 1.6, learned from r²SCAN without spin), with D3(BJ) added. From 2 choices of reacting atoms it relaxed 98 poses with the bonds half made, tried to climb from 4 of them to saddles, and drove the bonds from 10 other starts, and found 14 paths, repeats included. A first search, which drew the gas to the group's own site, gave a higher path. This one drew it to the bare atoms beside that site. One of the lowest paths was then tried in DFT. Each saddle has a negative curvature in DFT, and was followed down on both sides. A lower path, or another reaction altogether, may exist. Any barrier between the gas and the path's start wasn't searched for in DFT.", "zero_point_terms": "They are harmonic, from the vibrations of 14 atoms at and around the reacting bonds, with all the others held. Each is for r²SCAN+rVV10's own states, and needn't suit a method whose value is between others.", "warnings": "The optimiser's points go through the program's interface for dynamics, which can warn of a trajectory's energy whenever the search jumps to an unrelated structure. A real change of electronic state at a given structure shows against its single point, and is then listed as a doubt."}, "known_errors": ["This sort of step hasn't been checked against measurements. Where 17 of our saddles' energies from the gas were set against experiments, mostly for small molecules on silicon and metals, r²SCAN+rVV10 was off by 0.38 eV on average (70% of their mean size), and too low in 16. On the same structures the error was 0.30 eV (55%) in rev-vdW-DF2, 0.28 eV (51%) in RPBE.", "In 94 random steps of this kind, a second search with two to four times the tries found a path more than 0.1 eV lower, or one with no barrier, in 6, where barriers averaged 1.0 eV. Six slower ones hadn't ended, and neither search can find a mechanism that wasn't among its routes.", "On our structures, mostly of non-metals, VASP's single points repeated 133 of r²SCAN+rVV10's barriers to 0.008 eV on average (1% of their mean size), and 159 reaction energies to 0.012 eV (1%). A finer k-mesh moved such values by under 0.01 eV on average (under 1%), and by 0.17 eV at most.", "Energies are electronic ones, extrapolated to no smearing, with no zero-point, thermal or entropy terms and no spin–orbit coupling. They hold for this slab and coverage, and the slab's size wasn't varied for this case."], "reacting_bonds": {"site_and_mechanism": "the molecule's H atom bonds to the surface group's C atom, and the rest of the molecule stays on the surface", "bonds_to_form": ["H81–C76"], "bonds_to_break": ["H80–H81", "Ga4–C76"], "pairs_that_the_search_drew_together": ["H80–Ga2"]}, "outcome": "One saddle was found on the path.", "values": [{"quantity": "barrier", "definition": "The energy of the saddle less that of the path's start.", "eV": {"r²SCAN+rVV10": 1.66, "HSE06-D3(BJ)": 1.73, "rev-vdW-DF2": 1.66, "RPBE": 1.8}, "agreement": "The slab's 3 methods with dispersion span 0.07 eV, or 4% of r²SCAN+rVV10's value.", "zero_point_term_to_add_eV": {"r²SCAN+rVV10": 0.01}}, {"quantity": "saddle's energy from the gas", "definition": "The energy of the saddle less that of the reactants apart. It's negative where the saddle lies below the gas's level.", "eV": {"r²SCAN+rVV10": 1.6, "HSE06-D3(BJ)": 1.65, "rev-vdW-DF2": 1.61, "RPBE": 1.84}, "agreement": "The slab's 3 methods with dispersion agree on the sign, and span 0.05 eV, or 3% of r²SCAN+rVV10's value. RPBE, without dispersion, has the same sign as r²SCAN+rVV10.", "zero_point_term_to_add_eV": {"r²SCAN+rVV10": 0.05}}, {"quantity": "reverse barrier", "definition": "The energy of the saddle less that of the path's end.", "eV": {"r²SCAN+rVV10": 1.19, "HSE06-D3(BJ)": 1.22, "rev-vdW-DF2": 1.22, "RPBE": 1.37}, "agreement": "The slab's 3 methods with dispersion span 0.03 eV, or 3% of r²SCAN+rVV10's value.", "zero_point_term_to_add_eV": {"r²SCAN+rVV10": -0.11}}, {"quantity": "largest rise", "definition": "Each method's own largest rise from one state to a later one, between the reactants and the products, among the states that it calculated. In r²SCAN+rVV10 it's from the path's start to the saddle.", "eV": {"r²SCAN+rVV10": 1.66, "HSE06-D3(BJ)": 1.73, "rev-vdW-DF2": 1.66, "RPBE": 1.84}, "agreement": "The slab's 3 methods with dispersion span 0.07 eV, or 4% of r²SCAN+rVV10's value.", "zero_point_term_to_add_eV": {"r²SCAN+rVV10": 0.01}}, {"quantity": "adsorption energy", "definition": "The energy of the path's start less that of the reactants apart. It's negative where the gas binds, before it reacts. Only places near the reacting sites were searched.", "eV": {"r²SCAN+rVV10": -0.06, "HSE06-D3(BJ)": -0.09, "rev-vdW-DF2": -0.05, "RPBE": 0.04}, "agreement": "The slab's 3 methods with dispersion agree on the sign, and span 0.04 eV. RPBE, without dispersion, has the opposite sign to r²SCAN+rVV10.", "zero_point_term_to_add_eV": {"r²SCAN+rVV10": 0.05}}, {"quantity": "reaction energy", "definition": "The energy of the products apart less that of the reactants apart. It's negative where the step releases energy. The surface after was relaxed from this path's end, and may not be in its lowest form.", "eV": {"r²SCAN+rVV10": 0.6, "HSE06-D3(BJ)": 0.65, "rev-vdW-DF2": 0.53, "RPBE": 0.39}, "agreement": "The slab's 3 methods with dispersion agree on the sign, and span 0.12 eV, or 20% of r²SCAN+rVV10's value. RPBE, without dispersion, has the same sign as r²SCAN+rVV10.", "zero_point_term_to_add_eV": {"r²SCAN+rVV10": 0.14}}, {"quantity": "reaction energy to the lowest product found", "definition": "The same equation's energy, to the lowest product of a separate search over sites and conformers, which a learned potential proposed and DFT relaxed. The only path that was found to it lay higher. This case's series take this value. Its route or site, before it relaxed: the product of the first search's path. In it Ga4 is bonded to H80, As10, As11 and As6; H80 is bonded to Ga4.", "eV": {"r²SCAN+rVV10": -0.3, "HSE06-D3(BJ)": -0.3, "rev-vdW-DF2": -0.27, "RPBE": -0.42}, "agreement": "The slab's 3 methods with dispersion agree on the sign, and span 0.03 eV, or 10% of r²SCAN+rVV10's value. RPBE, without dispersion, has the same sign as r²SCAN+rVV10."}, {"quantity": "reaction energy before anything leaves", "definition": "The energy of the path's end less that of the reactants apart.", "eV": {"r²SCAN+rVV10": 0.41, "HSE06-D3(BJ)": 0.42, "rev-vdW-DF2": 0.39, "RPBE": 0.47}, "agreement": "The slab's 3 methods with dispersion agree on the sign, and span 0.03 eV, or 7% of r²SCAN+rVV10's value. RPBE, without dispersion, has the same sign as r²SCAN+rVV10.", "zero_point_term_to_add_eV": {"r²SCAN+rVV10": 0.17}}, {"quantity": "desorption energy of what leaves", "definition": "The energy of the products apart less that of the path's end. It includes the surface's relaxation afterwards, and no barrier to it was searched for.", "eV": {"r²SCAN+rVV10": 0.19, "HSE06-D3(BJ)": 0.23, "rev-vdW-DF2": 0.14, "RPBE": -0.08}, "agreement": "The slab's 3 methods with dispersion agree on the sign, and span 0.09 eV, or 47% of r²SCAN+rVV10's value. RPBE, without dispersion, has the opposite sign to r²SCAN+rVV10.", "zero_point_term_to_add_eV": {"r²SCAN+rVV10": -0.02}}], "rate_constants": {"about": "log₁₀ of rates in s⁻¹ over one saddle at one site, by harmonic transition-state theory. Each takes its method's energies, and r²SCAN+rVV10's quantum vibrations of the atoms that the zero-point terms cover, with those under 50 cm⁻¹ raised to that. The spread is that of the methods with dispersion. It isn't the whole error, since tunnelling, other paths, anharmonic motion and the other atoms' entropy are left out. None is given where a barrier is too low for the theory, or from a molecule that the method binds by under 3kT. They haven't been checked against measurements, and aren't rates of growth or etching.", "tables": [{"of": "From the gas over the saddle. It's for a free site and an ideal gas at 1 Torr, and holds while adsorbed molecules mostly desorb again. None is given where they would mostly fill the site.", "rates": [{"celsius": 400, "log10_per_second": {"r²SCAN+rVV10": -8.6, "HSE06-D3(BJ)": -8.9, "rev-vdW-DF2": -8.7, "RPBE": -10.4}, "spread_in_decades": 0.3}, {"celsius": 550, "log10_per_second": {"r²SCAN+rVV10": -6.4, "HSE06-D3(BJ)": -6.7, "rev-vdW-DF2": -6.5, "RPBE": -7.9}, "spread_in_decades": 0.3}, {"celsius": 700, "log10_per_second": {"r²SCAN+rVV10": -4.9, "HSE06-D3(BJ)": -5.1, "rev-vdW-DF2": -4.9, "RPBE": -6.1}, "spread_in_decades": 0.2}]}, {"of": "Backwards from the path's end over the saddle. The molecule can desorb instead, so this doesn't rank gases by how readily they react.", "rates": [{"celsius": 400, "log10_per_second": {"r²SCAN+rVV10": null, "HSE06-D3(BJ)": 2.2, "rev-vdW-DF2": null, "RPBE": null}}]}]}, "states": {"about": "All of these are r²SCAN+rVV10's, unless a key names another method. An atom's number is its place in the cell, and a bonded neighbour is any atom within about 1.3 times the sum of the covalent radii, which at a saddle can be a mere contact. Energies count from the surface before the step, with any arriving gas far away. An imaginary wavenumber is from DFT's curvature along a direction that the optimiser's model gave, so its size is a lower limit. Stiff vibrations are the harmonic ones above 1300 cm⁻¹, of the atoms around the reacting bonds alone. Bader's charges are left out where their basins were doubtful, and on a slab with covalent bonds between like atoms, where their signs can mislead. Löwdin's are on another scale, and are too positive by the electrons that their orbitals miss, as their mean shows. A slab's gap and edges are those of the whole thin slab at its k-points, surface states and underside included, so they aren't the material's own. Those points omit Γ, so they can overstate even the slab's gap, and serve only to compare states. Where a molecule has no bound empty level, its LUMO is a state of its box. The dipole is the whole cell's, and is positive where its positive end is on top.", "in_order": [{"state": "the surface before the step", "is": "a minimum", "lengths_Å": {"Ga4–C76": 1.96}, "stiff_vibrations_per_cm": [1446, 1450, 2166, 3035, 3119, 3126], "bonded_neighbours_Å": {"Ga2": "As8 2.38, As10 2.41, As3 2.51", "Ga4": "C76 1.96, As11 2.45, As10 2.45, As6 2.64", "C76": "H78 1.09, H79 1.09, H77 1.09, Ga4 1.96"}, "loewdin_charges_e": {"Ga2": 0.21, "Ga4": 0.35, "C76": -0.74, "mean of all atoms": 0.03}, "gap_eV": {"r²SCAN+rVV10": 1.05, "HSE06-D3(BJ)": 1.5}, "band_edges_from_the_vacuum_eV": {"r²SCAN+rVV10": {"highest_filled": -4.74, "lowest_empty": -3.69}, "HSE06-D3(BJ)": {"highest_filled": -4.96, "lowest_empty": -3.46}}, "dipole_e_Å": -0.02}, {"state": "the arriving gas", "is": "a molecule of H₂", "lengths_Å": {"H80–H81": 0.74}, "stiff_vibrations_per_cm": [4431], "bonded_neighbours_Å": {"H80": "H81 0.74", "H81": "H80 0.74"}, "loewdin_charges_e": {"H80": 0.04, "H81": 0.04, "mean of all atoms": 0.04}, "homo_lumo_gap_eV": {"r²SCAN+rVV10": 10.91, "HSE06-D3(BJ)": 11.48}}, {"state": "the path's start", "is": "a minimum", "energy_eV": -0.06, "lengths_Å": {"H81–C76": 3.34, "H80–H81": 0.75, "Ga4–C76": 1.96, "H80–Ga2": 2.91}, "stiff_vibrations_per_cm": [1446, 1450, 2164, 3035, 3119, 3125, 4366], "bonded_neighbours_Å": {"Ga2": "As8 2.38, As10 2.41, As3 2.51", "Ga4": "C76 1.96, As10 2.45, As11 2.45, As6 2.63", "C76": "H78 1.09, H79 1.09, H77 1.09, Ga4 1.96", "H80": "H81 0.75", "H81": "H80 0.75"}, "loewdin_charges_e": {"Ga2": 0.21, "Ga4": 0.35, "C76": -0.74, "H80": 0.06, "H81": 0.04, "mean of all atoms": 0.03}, "gap_eV": {"r²SCAN+rVV10": 1.06, "HSE06-D3(BJ)": 1.51}, "dipole_e_Å": 0.01}, {"state": "the saddle", "is": "a saddle", "energy_eV": 1.6, "lengths_Å": {"H81–C76": 1.39, "H80–H81": 1.05, "Ga4–C76": 2.2, "H80–Ga2": 1.76}, "angles_deg": {"H80–H81–C76": 161, "Ga4–C76–H81": 76}, "imaginary_wavenumber_per_cm": 1224, "stiff_vibrations_per_cm": [1404, 1453, 1485, 1492, 2160, 2902, 3059, 3137], "bonded_neighbours_Å": {"Ga2": "H80 1.76, As10 2.42, As8 2.46, As3 2.55", "Ga4": "C76 2.20, As10 2.37, As11 2.45, As6 2.58", "C76": "H77 1.09, H78 1.09, H79 1.11, H81 1.39, Ga4 2.20", "H80": "Ga2 1.76", "H81": "C76 1.39"}, "loewdin_charges_e": {"Ga2": 0.14, "Ga4": 0.29, "C76": -0.72, "H80": -0.11, "H81": 0.21, "mean of all atoms": 0.03}, "gap_eV": {"r²SCAN+rVV10": 0.99, "HSE06-D3(BJ)": 1.45}, "dipole_e_Å": 0.15}, {"state": "the path's end", "is": "a minimum", "energy_eV": 0.41, "lengths_Å": {"H81–C76": 1.09, "H80–H81": 2.8, "Ga4–C76": 3.1, "H80–Ga2": 1.56}, "bonded_neighbours_Å": {"Ga2": "H80 1.56, As8 2.45, As10 2.50, As3 2.57", "Ga4": "As10 2.35, As11 2.37, As6 2.54", "C76": "H77 1.09, H78 1.09, H81 1.09, H79 1.09", "H80": "Ga2 1.56", "H81": "C76 1.09"}, "loewdin_charges_e": {"Ga2": 0.1, "Ga4": 0.26, "C76": -0.62, "H80": -0.1, "H81": 0.2, "mean of all atoms": 0.03}, "gap_eV": {"r²SCAN+rVV10": 0.84, "HSE06-D3(BJ)": 1.28}, "dipole_e_Å": -0.04}, {"state": "the surface after the step", "is": "a minimum", "lengths_Å": {"H80–Ga2": 1.56}, "stiff_vibrations_per_cm": [1913, 2165], "bonded_neighbours_Å": {"Ga2": "H80 1.56, As8 2.46, As10 2.51, As3 2.57", "Ga4": "As10 2.35, As11 2.36, As6 2.55", "H80": "Ga2 1.56"}, "loewdin_charges_e": {"Ga2": 0.12, "Ga4": 0.26, "H80": -0.09, "mean of all atoms": 0.03}, "gap_eV": {"r²SCAN+rVV10": 0.76, "HSE06-D3(BJ)": 1.2}, "band_edges_from_the_vacuum_eV": {"r²SCAN+rVV10": {"highest_filled": -4.93, "lowest_empty": -4.17}, "HSE06-D3(BJ)": {"highest_filled": -5.13, "lowest_empty": -3.92}}, "dipole_e_Å": -0.18}, {"state": "the leaving gas", "is": "a molecule of CH₄", "lengths_Å": {"H81–C76": 1.09}, "bonded_neighbours_Å": {"C76": "H78 1.09, H81 1.09, H77 1.09, H79 1.09", "H81": "C76 1.09"}, "loewdin_charges_e": {"C76": -0.65, "H81": 0.21, "mean of all atoms": 0.04}, "homo_lumo_gap_eV": {"r²SCAN+rVV10": 9.74, "HSE06-D3(BJ)": 10.18}}]}, "structures": {"about": "Positions in Å of the reacting groups and the atoms that hold them, with the vacuum along +z. The slab is periodic in its plane, so two bonded atoms may be printed a cell apart. The minima and saddles are r²SCAN+rVV10's.", "the path's start": "Ga2 9.27 3.55 16.14; As3 10.86 5.38 16.80; Ga4 6.18 6.18 16.78; As6 8.03 8.03 16.46; As8 10.18 1.40 15.71; As10 7.12 4.37 15.43; As11 4.37 7.11 15.43; C76 5.95 5.95 18.71; H77 5.24 5.14 18.89; H78 6.90 5.69 19.19; H79 5.56 6.87 19.16; H80 8.61 2.88 18.89; H81 8.02 3.33 18.78", "the saddle": "Ga2 9.10 3.61 16.49; As3 10.86 5.42 16.82; Ga4 6.36 6.05 16.50; As6 8.06 7.99 16.42; As8 10.10 1.46 15.84; As10 7.22 4.30 15.15; As11 4.35 7.08 15.52; C76 6.41 5.47 18.62; H77 5.85 4.59 18.96; H78 7.08 5.83 19.40; H79 5.64 6.27 18.56; H80 8.18 3.98 17.94; H81 7.42 4.70 18.05", "the path's end": "Ga2 9.25 3.45 16.81; As3 10.95 5.38 16.87; Ga4 6.29 6.21 16.13; As6 8.05 8.02 16.37; As8 10.16 1.44 15.74; As10 7.29 4.19 15.44; As11 4.24 7.16 15.42; C76 6.11 5.87 19.20; H77 5.38 5.11 19.47; H78 6.49 6.36 20.10; H79 5.61 6.63 18.59; H80 8.73 3.29 18.27; H81 6.94 5.40 18.68"}, "run_times": ["relaxations with the learned potential PET-MAD and D3(BJ) (79 atoms): 44 s on 8 vCPUs (AMD EPYC).", "search for the step's paths with the learned potential PET-MAD and D3(BJ), 2 runs (81 atoms): 738 to 1,009 s each on 16 vCPUs (AMD EPYC, Intel Xeon).", "r²SCAN+rVV10 relaxation in our DFT code, with the learned potential PET-MAD choosing the steps, 7 runs (76 to 81 atoms): 89 to 209 s each on 16 vCPUs (AMD EPYC, Intel Xeon).", "r²SCAN+rVV10 single point in our DFT code, with a search for lower electronic states, 13 runs (76 to 81 atoms): 107 to 600 s each on 16 vCPUs (AMD EPYC, Intel Xeon, Intel Xeon 6975P-C).", "r²SCAN+rVV10 relaxation of a molecule in our DFT code, with the learned potential PET-MAD choosing the steps, 3 runs (2 to 5 atoms): 15 to 26 s each on 8 vCPUs (AMD EPYC).", "r²SCAN+rVV10 single point of a molecule in our DFT code, with a search for lower electronic states, 3 runs (2 to 5 atoms): 18 to 27 s each on 8 vCPUs (AMD EPYC).", "r²SCAN+rVV10 search for saddles and their ends in our DFT code, with the learned potential PET-MAD choosing the steps, 2 runs (81 atoms): 1,267 to 1,917 s each on 16 vCPUs (Intel Xeon).", "rev-vdW-DF2 single point of a molecule in our DFT code, with a search for lower electronic states, 3 runs (2 to 5 atoms): 9 to 18 s each on 8 vCPUs (AMD EPYC, Intel Xeon).", "RPBE single point of a molecule in our DFT code, with a search for lower electronic states, 3 runs (2 to 5 atoms): 6 to 10 s each on 8 vCPUs (AMD EPYC, Intel Xeon).", "HSE06-D3(BJ) single point of a molecule in our DFT code, with a search for lower electronic states, 3 runs (2 to 5 atoms): 9 to 18 s each on 8 vCPUs (AMD EPYC, Intel Xeon).", "rev-vdW-DF2 single point in our DFT code, with a search for lower electronic states, 2 runs (76 to 79 atoms): 162 to 254 s each on 16 vCPUs (AMD EPYC, Intel Xeon).", "RPBE single point in our DFT code, with a search for lower electronic states, 2 runs (76 to 79 atoms): 108 to 600 s each on 16 vCPUs (AMD EPYC, Intel Xeon).", "HSE06-D3(BJ) single point in our DFT code, with a search for lower electronic states, 2 runs (76 to 79 atoms): 25 to 29 s each on one H100.", "rev-vdW-DF2 single points on 4 structures in our DFT code, with a search for lower electronic states, 2 runs (81 atoms): 547 to 584 s each on 16 vCPUs (AMD EPYC).", "RPBE single points on 4 structures in our DFT code, with a search for lower electronic states, 2 runs (81 atoms): 491 to 645 s each on 16 vCPUs (AMD EPYC).", "HSE06-D3(BJ) single points on 4 structures in our DFT code, with a search for lower electronic states, 2 runs (81 atoms): 95 to 101 s each on one H100.", "r²SCAN+rVV10 force constants by finite differences in our DFT code, 10 runs (76 to 81 atoms): 580 to 3,422 s each on 16 vCPUs (AMD EPYC, Intel Xeon).", "r²SCAN+rVV10 force constants by finite differences in our DFT code, 3 runs (2 to 5 atoms): 22 to 82 s each on 8 vCPUs (AMD EPYC, Intel Xeon).", "search for the lowest product with the learned potential PET-MAD and D3(BJ) (81 atoms): 63 s on 16 vCPUs (Intel Xeon)."]}